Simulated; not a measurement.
{"formula": "Sr2PtGa3", "space_group": "Pmm2", "property": "plasma frequency and Fermi velocity", "method": {"name": "r²SCAN", "program": "The DFT code and BoltzTraP2 26.3.1", "known_error": "In our tests on 28 metals, its plasma frequencies missed the measured ones by 13% in the median and were mostly too high, most of all in the magnets Fe and FeSn, at 1.7 and 2.6 times the measured."}, "notes": ["BoltzTraP2 interpolated the bands from 595 irreducible k-points. The sums over the Fermi surface are at 300 K, without spin–orbit coupling. The plasma frequency is Drude's, unscreened. All electrons are taken to have one mean free path λ, which isn't calculated. Correlations that make electrons heavier are left out."], "structure": {"cell": {"a": 4.526, "b": 4.335, "c": 7.609}, "sites": [["Sr", "1a", 0, 0, 0], ["Sr", "1b", 0, 0.5, 0.4815], ["Pt", "1c", 0.5, 0, 0.3219], ["Ga", "1c", 0.5, 0, 0.6535], ["Ga", "1d", 0.5, 0.5, 0.1584], ["Ga", "1d", 0.5, 0.5, 0.819]], "relaxed_in": "r²SCAN", "starting_structure": "a calculated one from the Alexandria database"}, "values": {"plasma_frequency_eV": 4.27, "rms_fermi_velocity_1e5_m_per_s": 5.77, "resistivity_times_mean_free_path_1e-16_ohm_m2": 17.0, "lowest_plasma_frequency_eV": 3.75, "highest_plasma_frequency_eV": 4.69, "resistivity_times_mean_free_path_along_best_axis_1e-16_ohm_m2": 16.8, "resistivity_times_mean_free_path_along_worst_axis_1e-16_ohm_m2": 17.4}, "ground_state": {"method": "r²SCAN", "program": "dft", "energy_above_hull_meV_per_atom": 41, "magnetic_order": "none"}, "notes_on_the_results": {"notes": ["The plasma frequency is 4.69 eV along c, 4.32 along b and 3.75 along a, with a root mean square of 4.27. On their own k-mesh, these sums have 0.52 states per eV and atom at the Fermi level.", "The resistivity times λ is 16.8 × 10⁻¹⁶ Ω m² along a, 16.9 along b and 17.4 along c, with a harmonic mean of 17.0."]}, "run_times": {"this_property": ["r²SCAN single point with band energies (6 atoms, 300 k-points, bands at 100 k-points): 16 s on 4 vCPUs (AMD EPYC).", "r²SCAN single point with band energies, 4 runs (6 atoms, 300 k-points): from 8 s (bands at 234 k-points) to 21 s (bands at 320 k-points) on 16 vCPUs, summing to 59 s.", "BoltzTraP2, band interpolation and Boltzmann transport, 3 runs (6 atoms, 5 bands): from 5 s (100 irreducible k-points) to 7 s (595 irreducible k-points) on 4 vCPUs (AMD EPYC), summing to 18 s.", "Together these used 18 vCPU-minutes."]}}